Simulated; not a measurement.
{"formula": "Cu2ZnSiSe3S", "space_group": "Cm", "property": "shifts of the vibrations at Γ with pressure", "method": {"name": "harmonic modes at Γ, from force constants by perturbation theory in r²SCAN, in cells with 2% less and more volume, with the shape and atoms relaxed", "program": "The DFT code, with our own scripts for the modes and their slopes", "known_error": "In our tests on 14 insulators without moments, half of 62 measured slopes, all under 10 cm⁻¹ per GPa, were met within 0.4, and nine in ten within 1.1."}, "notes": ["A Grüneisen parameter is −d ln ν/d ln V, and a slope is that times the frequency over the bulk modulus, both at zero pressure and 0 K.", "In our tests, two codes' Grüneisen parameters differed by up to 0.15 for lines above 170 cm⁻¹, and mostly by up to 0.4 for those from 90 to 150, and none under 90 was compared. For a line near 90 cm⁻¹ that pressure softens fast, they were −5.9 and −4.4.", "Polar modes are taken at their transverse frequencies.", "The cell's angles change too, so the axes' changes needn't add up to the volume's.", "The remaining notes are on the crystal's structure and ground state.", "r²SCAN puts Cu's and Ag's filled d levels too high, so such a compound's gap is typically 0.6 to 1.1 eV too narrow, and can close."], "structure": {"cell": {"a": 7.674, "b": 7.729, "c": 6.656, "beta": 124.82}, "sites": [["Cu", "4b", 0, 0.235, 0], ["Zn", "2a", 0.4854, 0, 0.4802], ["Si", "2a", 0.9984, 0, 0.4817], ["Se", "2a", 0.6321, 0, 0.2303], ["Se", "4b", 0.1197, 0.2372, 0.736], ["S", "2a", 0.1079, 0, 0.2447]], "relaxed_in": "r²SCAN", "starting_structure": "a calculated one from the Open Quantum Materials Database"}, "values": {"highest_mode_slope_cm-1_per_GPa": 7.6, "highest_mode_gruneisen_parameter": 1.26, "least_gruneisen_parameter_of_modes_from_50_cm-1": -0.9, "modes": [{"frequency_cm-1": 68, "symmetry": "A″", "allowed_in": "Raman and infrared", "gruneisen_parameter": -0.9, "slope_cm-1_per_GPa": -0.8, "kinetic_energy_and_motion": "Cu 39%, Se 34%, Zn 25%"}, {"frequency_cm-1": 69, "symmetry": "A′", "allowed_in": "Raman and infrared", "gruneisen_parameter": -0.9, "slope_cm-1_per_GPa": -0.9, "kinetic_energy_and_motion": "Zn 35%, Cu 29%, Se 28%"}, {"frequency_cm-1": 79, "symmetry": "A″", "allowed_in": "Raman and infrared", "gruneisen_parameter": 0.6, "slope_cm-1_per_GPa": 0.6, "kinetic_energy_and_motion": "Cu 75%, Se 18%"}, {"frequency_cm-1": 103, "symmetry": "A″", "allowed_in": "Raman and infrared", "gruneisen_parameter": 0.6, "slope_cm-1_per_GPa": 0.8, "kinetic_energy_and_motion": "Cu 65%, Se 29%"}, {"frequency_cm-1": 106, "symmetry": "A′", "allowed_in": "Raman and infrared", "gruneisen_parameter": 0.5, "slope_cm-1_per_GPa": 0.7, "kinetic_energy_and_motion": "Zn 39%, Se 26%, Cu 26%"}, {"frequency_cm-1": 110, "symmetry": "A′", "allowed_in": "Raman and infrared", "gruneisen_parameter": 0.7, "slope_cm-1_per_GPa": 1.1, "kinetic_energy_and_motion": "Cu 50%, Zn 19%"}, {"frequency_cm-1": 155, "symmetry": "A′", "allowed_in": "Raman and infrared", "gruneisen_parameter": 2.4, "slope_cm-1_per_GPa": 5.0, "kinetic_energy_and_motion": "Cu 62%, Se 29%"}, {"frequency_cm-1": 166, "symmetry": "A″", "allowed_in": "Raman and infrared", "gruneisen_parameter": 2.0, "slope_cm-1_per_GPa": 4.4, "kinetic_energy_and_motion": "Cu 36%, Se 34%, Zn 26%"}, {"frequency_cm-1": 175, "symmetry": "A′", "allowed_in": "Raman and infrared", "gruneisen_parameter": 2.32, "slope_cm-1_per_GPa": 5.4, "kinetic_energy_and_motion": "Cu 37%, Se 31%, Zn 27%"}, {"frequency_cm-1": 189, "symmetry": "A″", "allowed_in": "Raman and infrared", "gruneisen_parameter": 1.88, "slope_cm-1_per_GPa": 4.7, "kinetic_energy_and_motion": "Se 84%"}, {"frequency_cm-1": 194, "symmetry": "A′", "allowed_in": "Raman and infrared", "gruneisen_parameter": 1.91, "slope_cm-1_per_GPa": 4.9, "kinetic_energy_and_motion": "Se 79%"}, {"frequency_cm-1": 196, "symmetry": "A′", "allowed_in": "Raman and infrared", "gruneisen_parameter": 1.89, "slope_cm-1_per_GPa": 4.9, "kinetic_energy_and_motion": "Se 69%, Cu 24%"}, {"frequency_cm-1": 202, "symmetry": "A″", "allowed_in": "Raman and infrared", "gruneisen_parameter": 2.1, "slope_cm-1_per_GPa": 5.6, "kinetic_energy_and_motion": "Se 62%, Zn 29%"}, {"frequency_cm-1": 208, "symmetry": "A″", "allowed_in": "Raman and infrared", "gruneisen_parameter": 2.13, "slope_cm-1_per_GPa": 5.9, "kinetic_energy_and_motion": "Se 71%, Cu 24%"}, {"frequency_cm-1": 213, "symmetry": "A′", "allowed_in": "Raman and infrared", "gruneisen_parameter": 1.59, "slope_cm-1_per_GPa": 4.5, "kinetic_energy_and_motion": "Se 72%, Zn 24%"}, {"frequency_cm-1": 263, "symmetry": "A′", "allowed_in": "Raman and infrared", "gruneisen_parameter": 1.13, "slope_cm-1_per_GPa": 3.9, "kinetic_energy_and_motion": "S 41%, Se 34%, Si 19%"}, {"frequency_cm-1": 288, "symmetry": "A′", "allowed_in": "Raman and infrared", "gruneisen_parameter": 1.87, "slope_cm-1_per_GPa": 7.1, "kinetic_energy_and_motion": "S 82%"}, {"frequency_cm-1": 297, "symmetry": "A″", "allowed_in": "Raman and infrared", "gruneisen_parameter": 1.82, "slope_cm-1_per_GPa": 7.2, "kinetic_energy_and_motion": "S 82%; stretches Cu–S"}, {"frequency_cm-1": 385, "symmetry": "A″", "allowed_in": "Raman and infrared", "gruneisen_parameter": 1.13, "slope_cm-1_per_GPa": 5.7, "kinetic_energy_and_motion": "Si 84%, Se 15%"}, {"frequency_cm-1": 397, "symmetry": "A′", "allowed_in": "Raman and infrared", "gruneisen_parameter": 1.05, "slope_cm-1_per_GPa": 5.5, "kinetic_energy_and_motion": "Si 81%"}, {"frequency_cm-1": 454, "symmetry": "A′", "allowed_in": "Raman and infrared", "gruneisen_parameter": 1.26, "slope_cm-1_per_GPa": 7.6, "kinetic_energy_and_motion": "Si 62%, S 36%; stretches Si–S"}], "bulk_modulus_GPa": 76, "percent_change_of_axes_for_1_percent_of_volume": {"a": 0.34, "b": 0.32, "c": 0.33}}, "ground_state": {"method": "r²SCAN", "program": "dft", "energy_above_hull_meV_per_atom": 10, "magnetic_order": "none"}, "notes_on_the_results": {"notes": ["A separate calculation of its harmonic spectrum, by frozen waves, found no imaginary mode at its own wavevectors."]}, "run_times": {"this_property": ["r²SCAN relaxation in a fixed cell, 7 runs (8 atoms, 245 k-points): from 12 s (1 step) to 35 s (6 steps) on 16 vCPUs (AMD EPYC), summing to 2.4 min.", "r²SCAN DFPT Γ-point phonons with their ground state, 3 runs (8 atoms, 128 k-points): 26 to 30 s each on 16 vCPUs (AMD EPYC), summing to 85 s.", "Together these used 61 vCPU-minutes."]}}